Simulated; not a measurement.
{"formula": "MnZr(AsO4)2", "space_group": "I-4m2", "property": "electric field gradients and quadrupole couplings", "method": {"name": "r²SCAN+U (U = 1.7 eV on Mn)", "program": "dft", "known_error": "In our tests on 74 crystals, none a known magnet or with a U, 83 quadrupole couplings lay typically 10% from the measured ones, but small ones can be far off, and in four salts with nearly degenerate d orbitals Fe's Mössbauer splittings were mostly 1.6 to 3 times too large."}, "notes": ["The gradients are for atoms at rest. Vzz is the tensor's principal value of largest size. A coupling is the size of eQVzz/h, for the isotope's tabulated quadrupole moment Q (Stone, IAEA, INDC(NDS)-0833, 2021). A site's number counts its element's sites in the structure's order.", "The gradients are those of the magnetic state, whose order, uneven filling of the orbitals or slight distortion can give a site a gradient or an asymmetry that the structure's symmetry forbids. Where it makes a site's atoms differ, the largest is given. An NQR line leaves out the hyperfine field of that order, which would split it.", "The remaining notes are on the crystal's structure and ground state.", "In our tests on oxides of divalent Mn or Ni, the gap in r²SCAN with a U was mostly too narrow, by up to 1.8 eV.", "r²SCAN+U can choose the wrong magnetic order, or give one to a crystal that really has none."], "values": {"sites": {"Mn": {"Vzz_1e21_V_per_m2": 2.69, "asymmetry": 0.0, "isotope": "55Mn", "quadrupole_coupling_size_MHz": 21.5, "highest_NQR_line_MHz": 6.44}, "Zr": {"Vzz_1e21_V_per_m2": 0.35, "asymmetry": 0.01, "isotope": "91Zr", "quadrupole_coupling_size_MHz": 1.47, "highest_NQR_line_MHz": 0.441}, "As1": {"Vzz_1e21_V_per_m2": -0.82, "asymmetry": 0.0, "Vzz_axis": "along c", "isotope": "75As", "quadrupole_coupling_size_MHz": 6.18, "highest_NQR_line_MHz": 3.09}, "As2": {"Vzz_1e21_V_per_m2": -5.57, "asymmetry": 0.0, "Vzz_axis": "along c", "isotope": "75As", "quadrupole_coupling_size_MHz": 41.9, "highest_NQR_line_MHz": 20.9}, "O1": {"Vzz_1e21_V_per_m2": 13.4, "asymmetry": 0.12, "isotope": "17O", "quadrupole_coupling_size_MHz": 8.29, "highest_NQR_line_MHz": 2.48}, "O2": {"Vzz_1e21_V_per_m2": 12.4, "asymmetry": 0.37, "isotope": "17O", "quadrupole_coupling_size_MHz": 7.67, "highest_NQR_line_MHz": 2.24}}}, "structure": {"cell": {"a": 6.79, "c": 6.148}, "sites": [["Mn", "2a", 0, 0, 0], ["Zr", "2c", 0, 0.5, 0.25], ["As", "2b", 0, 0, 0.5], ["As", "2d", 0, 0.5, 0.75], ["O", "8i", 0.191, 0, 0.6742], ["O", "8i", 0.3173, 0, 0.0628]], "relaxed_in": "r²SCAN+U (U = 1.7 eV on Mn)", "starting_structure": "a calculated one from the Alexandria database"}, "ground_state": {"method": "r²SCAN+U", "program": "dft", "energy_above_hull_meV_per_atom": 0, "magnetic_order": "antiferromagnetic"}, "notes_on_the_results": {"notes": ["By Löwdin's projections, As1's p orbital along the axis of Vzz holds 0.66 electrons, and the two across it 0.67 each on average; As2's p orbital along the axis of Vzz holds 0.65 electrons, and the two across it 0.68 each on average. These counts move charge from anions to cations, so they compare only between sites with like neighbours, and to about 0.03 electron. In our tests an imbalance of under 0.2 electron followed the gradient poorly."]}, "run_times": {"this_property": ["r²SCAN+U single point with electric field gradients (24 atoms, 128 k-points, spin-polarised): 37 s on 16 vCPUs (AMD EPYC).", "r²SCAN+U single point (24 atoms, 128 k-points, spin-polarised): 54 s on 16 vCPUs (AMD EPYC).", "Together these used 24 vCPU-minutes."]}}